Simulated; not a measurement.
{"material": "I4/mmm HfH₂(101) on I4/mmm TiGa₃(112)", "family": "joints between two conductors", "design": {"substrate": "TiGa3", "film": "HfH2", "fit": 1}, "method": "One abrupt interface between two stoichiometric slabs in vacuum, at 0 K, with the film strained to the substrate. Indices are on the axes of each space group's standard setting. Each crystal was relaxed beforehand in r²SCAN+rVV10 in VASP. The learned potential PET-MAD ranked its faces and endings, and with D3 chose the arrangement, and but for magnetic metals and some other magnets set the film's thinning and inner displacements and each slab's far face, which DFT holds as they are. r²SCAN+rVV10 in our DFT code (PAW, 480 eV, dipole correction) relaxed up to 6 Å on each side of the interface, and the same atoms of each slab alone, for up to three pairs of endings. The values are those of the pair with the highest work of separation less the cost of its two cuts, which is the potential's less what the bare slabs gain in DFT.", "check_against_measurements": {"summary": "The works were compared with published values for 30 pairs. The 6 pairs of solid elements, whose values rest on estimated surface energies, were 0.27 J/m² off (root mean square), but the 24 of a metal on a carbide, nitride or boride, mostly measured as liquid drops and then raised by 28% (the median by which the solid metals' calculated surface energies exceed their liquids' measured surface tensions), were 1.3 J/m² too high on average, and their differences hardly beat predicting none (1.15 against 1.26 J/m²). The work functions of 41 faces, nearly all of elements, were 0.31 eV off, and 0.11 eV too low on average. Works between other compounds, and the distance, are unchecked. About a fifth of the library was added after this comparison: most of its magnets, ordered alloys and semimetals, every crystal of over 24 atoms, and those with Pr, Nd or a noble gas.", "properties": {"work of separation": {"bar": "missed, with an error in a change of 1.18 J/m², against a bar of 0.45 and 1.44 for predicting no change", "least_change_taken_as_resolved": "1.45 J/m²"}, "contact potential": {"bar": "missed, with an error in a change of 0.41 eV, against a bar of 0.30 and 0.82 for predicting no change", "least_change_taken_as_resolved": "0.45 eV"}}}, "warnings": ["Nothing tests how far the two crystals would react in time, or whether this interface could be grown. Other faces, endings or oxygen contents can give very different values."], "substrate": {"formula": "TiGa3", "space_group": "I4/mmm", "lattice_lengths_A": [3.751, 3.751, 8.709], "face": "(112)", "cells_in_the_ending": 1, "outer_planes_before_relaxing": "TiGa₃, TiGa₃ at 2.3 Å", "on_the_relaxed_bare_face": "each element's outermost atom lies at a depth of 0.0 Å for Ga and 0.4 Å for Ti", "bare_work_function_eV": 4.14}, "film": {"formula": "HfH2", "space_group": "I4/mmm", "lattice_lengths_A": [3.45, 3.45, 4.309], "face": "(101)", "cells_in_the_ending": 1, "outer_planes_before_relaxing": "H, Hf at 0.7 Å, H at 1.3 Å, H at 2.7 Å", "on_the_relaxed_bare_face": "each element's outermost atom lies at a depth of 0.0 Å for H and 0.9 Å for Hf", "note": "The lattice lengths are the unstrained crystal's, and the bare levels the strained film's.", "bare_work_function_eV": 3.91}, "fit": "6 cells of HfH₂(101) on 2 of TiGa₃(112), with [10-1] along [1-10], in 54.1 Å² and 120 atoms; the film is strained by −1.5% and −3.9% in the plane and +3.2% along its normal", "values": {"work_of_separation_J_per_m2": 2.35, "shortest_distance_across_A": 1.96, "contact_potential_eV": -0.23}, "standard_errors": {}, "definitions": {"work_of_separation_J_per_m2": "The energy to part the interface into two relaxed slabs, with the film still strained.", "shortest_distance_across_A": "The shortest distance between an atom of the substrate and one of the film.", "contact_potential_eV": "The film's work function less the substrate's, on the bare faces that join."}, "search": ["the learned potential PET-MAD, with D3's dispersion, relaxed 32 placings, and has a work of separation of 2.46 J/m² for this one", "TiGa₃ ends, before relaxing and in one cell of its face, in TiGa₃, TiGa₃ at 2.3 Å", "HfH₂ ends, before relaxing and in one cell of its face, in H, Hf at 0.7 Å, H at 1.3 Å, H at 2.7 Å"], "other_endings": [], "bonding": "shortest distance across 1.96 Å (H–Ti, the film's atom first); contacts within 1.17 times their covalent radii and 0.7 Å of both atoms' shortest: H–Ti 3.7 per nm² at 1.96–1.97 Å, Hf–Ga 7.4 per nm² at 2.77–2.85 Å", "structure": {"cell_A": [[0.0, 5.304, 0.0], [-10.197, 0.0, 0.0], [0.0, 0.0, 38.4]], "symbols": "Ti Ga Ga Ga Ti Ga Ga Ga Ti Ga Ga Ga Ti Ga Ga Ga Ti Ga Ga Ga Ti Ga Ga Ga Ti Ga Ga Ga Ti Ga Ga Ga Ti Ga Ga Ga Ti Ga Ga Ga Ti Ga Ga Ga Ti Ga Ga Ga H Hf H H Hf H H Hf H H Hf H H Hf H H Hf H H Hf H H Hf H H Hf H H Hf H H Hf H H Hf H H Hf H H Hf H H Hf H H Hf H H Hf H H Hf H H Hf H H Hf H H Hf H H Hf H H Hf H H Hf H", "substrate_atoms": 48, "positions_from_the_learned_potential_A": [[-1.78, 2.65, 7.83], [-2.1, 5.3, 7.53], [-4.41, 1.39, 7.66], [-4.41, 3.91, 7.66], [-0.47, 5.3, 9.85], [-0.39, 2.65, 9.98], [-2.98, 3.98, 9.93], [-2.98, 1.32, 9.93], [-4.14, 2.65, 12.19], [-4.14, -0.0, 12.19], [-1.59, 1.33, 12.19], [-1.59, 3.98, 12.19], [-2.74, 0.01, 14.44], [-2.76, 2.66, 14.46], [-0.19, 4.0, 14.46], [-0.2, 1.35, 14.44], [-1.34, 2.66, 16.7], [-1.39, 0.01, 16.72], [-3.89, 1.33, 16.77], [-3.92, 3.96, 16.7], [-5.07, 5.26, 18.94], [-0.01, 2.6, 19.12], [-2.48, 4.01, 18.8], [-2.47, 1.33, 19.16], [-6.87, 2.65, 7.83], [-7.2, 5.3, 7.53], [-9.51, 1.39, 7.66], [-9.51, 3.91, 7.66], [-5.57, 5.3, 9.85], [-5.48, 2.65, 9.98], [-8.08, 3.98, 9.93], [-8.08, 1.32, 9.93], [-9.24, 2.65, 12.19], [-9.24, -0.0, 12.19], [-6.69, 1.33, 12.19], [-6.69, 3.98, 12.19], [-7.84, 5.3, 14.45], [-7.85, 2.65, 14.46], [-5.29, 3.97, 14.44], [-5.29, 1.31, 14.46], [-6.44, 2.65, 16.72], [-6.44, 5.28, 16.7], [-9.04, 1.35, 16.68], [-9.0, 4.0, 16.74], [-10.12, 5.26, 18.94], [-5.14, 2.57, 19.16], [-7.58, 4.05, 19.13], [-7.58, 1.33, 18.74], [-0.73, 3.71, 30.87], [-0.73, 0.25, 30.02], [-0.74, 2.13, 29.27], [-0.74, 0.46, 27.98], [-0.74, 2.33, 27.19], [-0.74, 4.19, 26.46], [-0.73, 2.49, 25.16], [-0.75, 4.35, 24.42], [-0.75, 0.9, 23.69], [-0.75, 4.46, 22.39], [-9.24, 3.61, 21.59], [-0.78, 2.85, 21.07], [-2.43, 1.05, 30.87], [-2.43, 2.9, 30.02], [-2.44, 4.78, 29.27], [-2.44, 3.12, 27.98], [-2.44, 4.98, 27.19], [-2.44, 1.54, 26.46], [-2.44, 5.15, 25.16], [-2.45, 1.72, 24.43], [-2.45, 3.57, 23.68], [-2.45, 1.87, 22.43], [-0.77, 1.02, 21.64], [-2.46, 0.24, 21.12], [-4.13, 3.71, 30.87], [-4.13, 0.25, 30.02], [-4.14, 2.13, 29.27], [-4.14, 0.46, 27.98], [-4.14, 2.33, 27.19], [-4.14, 4.19, 26.46], [-4.15, 2.5, 25.16], [-4.14, 4.37, 24.44], [-4.15, 0.91, 23.69], [-4.15, 4.5, 22.41], [-2.46, 3.7, 21.57], [-4.15, 2.9, 21.11], [-5.83, 1.05, 30.87], [-5.83, 2.9, 30.02], [-5.83, 4.78, 29.27], [-5.84, 3.12, 27.98], [-5.84, 4.98, 27.19], [-5.84, 1.54, 26.46], [-5.85, 5.14, 25.16], [-5.86, 1.69, 24.42], [-5.84, 3.54, 23.7], [-5.9, 1.77, 22.37], [-4.14, 1.06, 21.61], [-5.71, 0.12, 20.82], [-7.53, 3.71, 30.87], [-7.53, 0.25, 30.02], [-7.53, 2.13, 29.27], [-7.53, 0.46, 27.98], [-7.54, 2.33, 27.19], [-7.54, 4.19, 26.46], [-7.55, 2.49, 25.16], [-7.55, 4.36, 24.42], [-7.54, 0.89, 23.63], [-7.57, 4.42, 22.4], [-5.86, 3.65, 21.67], [-7.52, 2.77, 21.07], [-9.23, 1.05, 30.87], [-9.23, 2.9, 30.02], [-9.23, 4.78, 29.27], [-9.23, 3.12, 27.98], [-9.24, 4.98, 27.19], [-9.24, 1.54, 26.46], [-9.24, 5.14, 25.16], [-9.23, 1.69, 24.41], [-9.25, 3.54, 23.66], [-9.2, 1.75, 22.35], [-7.54, 0.87, 21.47], [-9.4, 0.12, 20.8]], "relaxed_positions_A": [[-1.78, 2.65, 7.83], [-2.1, 5.3, 7.53], [-4.41, 1.39, 7.66], [-4.41, 3.91, 7.66], [-0.47, 5.3, 9.85], [-0.39, 2.65, 9.98], [-2.98, 3.98, 9.93], [-2.98, 1.32, 9.93], [-4.14, 2.65, 12.19], [-4.14, 0.0, 12.19], [-1.59, 1.33, 12.19], [-1.59, 3.98, 12.19], [-2.74, -0.0, 14.44], [-2.74, 2.65, 14.46], [-0.19, 4.0, 14.46], [-0.21, 1.34, 14.44], [-1.33, 2.65, 16.73], [-1.39, 0.01, 16.73], [-3.88, 1.32, 16.78], [-3.92, 3.93, 16.7], [-5.08, 5.19, 19.0], [0.03, 2.55, 19.13], [-2.52, 4.0, 18.79], [-2.48, 1.34, 19.22], [-6.87, 2.65, 7.83], [-7.2, 5.3, 7.53], [-9.51, 1.39, 7.66], [-9.51, 3.91, 7.66], [-5.57, 5.3, 9.85], [-5.48, 2.65, 9.98], [-8.08, 3.98, 9.93], [-8.08, 1.32, 9.93], [-9.24, 2.65, 12.19], [-9.24, 0.0, 12.19], [-6.69, 1.33, 12.19], [-6.69, 3.98, 12.19], [-7.83, 5.29, 14.44], [-7.82, 2.64, 14.46], [-5.29, 3.96, 14.45], [-5.28, 1.3, 14.47], [-6.43, 2.64, 16.75], [-6.44, 5.27, 16.7], [-9.04, 1.34, 16.66], [-8.99, 3.99, 16.73], [-10.15, 5.21, 18.99], [-5.22, 2.52, 19.23], [-7.59, 4.05, 19.15], [-7.59, 1.29, 18.73], [-0.75, 3.71, 30.92], [-0.76, 0.25, 30.07], [-0.76, 2.13, 29.33], [-0.76, 0.47, 28.03], [-0.76, 2.33, 27.25], [-0.76, 4.19, 26.52], [-0.76, 2.5, 25.21], [-0.77, 4.37, 24.45], [-0.77, 0.91, 23.74], [-0.77, 4.47, 22.43], [-9.27, 3.65, 21.61], [-0.8, 2.85, 21.1], [-2.45, 1.06, 30.92], [-2.46, 2.9, 30.07], [-2.46, 4.78, 29.33], [-2.46, 3.12, 28.03], [-2.46, 4.99, 27.25], [-2.46, 1.54, 26.52], [-2.46, 5.16, 25.2], [-2.47, 1.74, 24.46], [-2.47, 3.58, 23.72], [-2.48, 1.88, 22.44], [-0.8, 1.04, 21.67], [-2.5, 0.26, 21.22], [-4.15, 3.71, 30.92], [-4.16, 0.25, 30.07], [-4.16, 2.13, 29.33], [-4.16, 0.47, 28.03], [-4.16, 2.33, 27.25], [-4.16, 4.19, 26.52], [-4.18, 2.5, 25.21], [-4.17, 4.37, 24.46], [-4.17, 0.92, 23.74], [-4.17, 4.51, 22.44], [-2.49, 3.72, 21.56], [-4.18, 2.91, 21.16], [-5.85, 1.06, 30.92], [-5.85, 2.9, 30.07], [-5.86, 4.78, 29.33], [-5.86, 3.12, 28.03], [-5.86, 4.99, 27.25], [-5.86, 1.54, 26.52], [-5.87, 5.15, 25.21], [-5.88, 1.71, 24.45], [-5.87, 3.56, 23.74], [-5.94, 1.79, 22.39], [-4.18, 1.08, 21.65], [-5.74, 0.14, 20.83], [-7.55, 3.71, 30.92], [-7.55, 0.25, 30.07], [-7.56, 2.13, 29.33], [-7.56, 0.47, 28.03], [-7.56, 2.33, 27.25], [-7.56, 4.19, 26.52], [-7.57, 2.51, 25.2], [-7.57, 4.38, 24.45], [-7.57, 0.91, 23.66], [-7.6, 4.47, 22.41], [-5.89, 3.7, 21.7], [-7.56, 2.81, 21.08], [-9.25, 1.06, 30.92], [-9.25, 2.9, 30.07], [-9.26, 4.78, 29.33], [-9.26, 3.12, 28.03], [-9.26, 4.99, 27.25], [-9.26, 1.54, 26.52], [-9.27, 5.16, 25.2], [-9.26, 1.71, 24.44], [-9.27, 3.56, 23.7], [-9.23, 1.77, 22.37], [-7.58, 0.92, 21.47], [-9.43, 0.14, 20.81]], "largest_force_eV_per_A": 0.015}, "run_times": ["structure search with the learned potential PET-MAD and D3 (120 atoms): 147 s on 16 vCPUs (AMD EPYC).", "r²SCAN+rVV10 relaxation of a slab in our DFT code, 3 runs (48 to 120 atoms): 50 to 219 s each on 16 vCPUs (AMD EPYC).", "r²SCAN+rVV10 single point of a slab in our DFT code, 3 runs (48 to 120 atoms): 39 to 196 s each on 16 vCPUs (AMD EPYC)."]}